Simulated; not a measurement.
{"formula": "LiFeO2", "space_group": "Pna2_1", "property": "refractive index and optical absorption", "method": {"name": "r²SCAN+U by independent particles, moved to HSE06's gap, without excitons, local fields, phonons or spin–orbit coupling", "program": "dft", "known_error": "We have no test on magnets, and in our tests on 54 other crystals with direct gaps over 1.2 eV, it missed the refractive index measured below the gap by 3% on average."}, "notes": ["In a magnet one shift for all transitions is crude, and those within an ion's own shell, which colour many such crystals, are missing.", "The onsets share the error of HSE06's gap. In our tests on 44 magnetic insulators of 3d metals, HSE06 missed the measured gap, mostly an edge of absorption, by 0.7 eV on average, and was usually too wide.", "Coordinates of k are in the reciprocal axes of the conventional cell.", "The remaining notes are on the crystal's structure and ground state.", "In our tests on oxides, the gap in r²SCAN with a U missed measured ones by 0.5 eV on average, and was about as often too wide as too narrow.", "r²SCAN+U can choose the wrong magnetic order, or give one to a crystal that really has none."], "caution": "The crystal's structure or ground state is in some doubt; see the notes after the results.", "structure": {"cell": {"a": 5.484, "b": 6.37, "c": 5.055}, "sites": [["Li", "4a", 0.0821, 0.1245, 0], ["Fe", "4a", 0.0854, 0.6262, 0.004], ["O", "4a", 0.0735, 0.6146, 0.3754], ["O", "4a", 0.0892, 0.1354, 0.3936]], "relaxed_in": "r²SCAN+U (U = 2.5 eV on Fe)", "starting_structure": "a calculated one from the Materials Cloud three-dimensional crystals database, as copied in the data set Massive Atomic Diversity"}, "values": {"refractive_index_at_long_wavelengths": 1.92, "electronic_permittivity": 3.69, "refractive_index_at_589_nm": 1.98, "refractive_index_at_589_nm_by_polarisation": {"along a": 2.01, "along b": 1.94, "along c": 1.98}, "birefringence_at_long_wavelengths": 0.056, "birefringence_at_589_nm": 0.065, "abbe_number": 22, "onset_of_direct_absorption_at_1_per_μm_eV": 4.73, "onset_above_band_gap_eV": 0.09, "onset_of_direct_absorption_at_10_per_μm_eV": 4.8, "direct_absorption_at_589_nm_per_μm": 0, "efficiency_of_an_ideal_solar_cell_0.5_μm_thick_by_direct_absorption_percent": 0.0}, "measured": ["Measured on LiFeO2 (phase not stated): refractive index 2.4 (at 589 nm).", "Measured on LiFeO2 (phase not stated): refractive index 2.14 (at 589 nm).", "Measured on LiFeO2 (cubic, Fm-3m): refractive index 2.4 (single crystal, at 671 nm)."], "ground_state": {"method": "r²SCAN+U", "program": "dft", "energy_above_hull_meV_per_atom": 12, "magnetic_order": "antiferromagnetic"}, "notes_on_the_results": {"notes": ["Every transition is moved up by 1.10 eV, which makes the least direct gap 4.73 eV, as in HSE06. The band gap in HSE06 is 4.64 eV, and without phonons nothing is absorbed between the two.", "The transition across r²SCAN+U's least direct gap, at the zone-boundary point k = (0.5, 0.5, 0.5), is weak: its Kane energy 2|p|²/m is 0.20 eV, as a mean over polarisations (0.00 along a, 0.17 along b and 0.44 along c). The first transition at that point whose mean Kane energy is 1 eV or more lies 0.95 eV higher. But absorption is strong just above that gap, so the transition across the least direct gap doesn't describe the edge.", "Up to 12 eV, the mean ε₂, smoothed, has peaks of 6.1 at 5.5 eV, 5.0 at 7.2 eV and 2.3 at 10.9 eV.", "The remaining notes are on the crystal's structure and ground state.", "The crystal lies 12 meV per atom above another structure of this formula, one from the Materials Project in space group I4_1/amd."]}, "run_times": {"this_property": ["HSE06 single point with band energies (16 atoms, 36 k-points, bands at 8 k-points, spin-polarised): 58 s on 16 vCPUs (AMD EPYC).", "r²SCAN+U single point with independent-particle optics, 2 runs (16 atoms, 240 k-points, spin-polarised): 47 s (1 k-point for the optics, 46 empty bands) and 18 min (62 empty bands) on 16 vCPUs (AMD EPYC).", "Together these used 5.3 vCPU-hours."]}}